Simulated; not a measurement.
{"film": "amorphous In–Ga–Zn oxide (In:Ga:Zn = 4:1:1)", "defect": "one added H", "series": "Added H atoms in amorphous In–Ga–Zn oxide (In:Ga:Zn = 4:1:1), from site to site", "method": "Plane-wave PAW DFT in our DFT code, at the one k-point (¼, ¼, ¼) and at the film's own fixed lattice. r²SCAN found the structures, with the middle of a smooth cutoff at 330 eV in the searches and then at 540 eV. HSE06, DD-PBE0 and HISS are single points at those structures, at 510 eV. DD-PBE0 has 1/ε∞ = 0.257 of exact exchange, by the film's calculated ε∞, and HISS is a double range-separated hybrid. An even number of electrons was relaxed without spin, and then tested for a lower magnetic state in r²SCAN, but in the hybrids only at saddles with a narrow gap. \"HSE06, relaxed\" is no single point, but has each structure converged again in HSE06. At each charge DFT relaxed starting structures about the site, and for a full shell that stayed there a learned potential proposed more. The lowest form at the site was taken, which needn't be the lowest in the cell. Where hops were searched, it then settled, step by step, into any lower minimum that it reaches with its electrons kept, either over less than 0.2 eV or, if that minimum is no hop away, by a way no higher than its lowest hop. Values are for the settled form unless they say otherwise. H was searched throughout one sphere, of radius 3.5 Å about an O, so its forms lie at different places. At +1 it's a hydroxyl. At −1 it was searched as H⁻ on metal, and separately as a hydroxyl beside two electrons that metals trap within 4.2 Å of the H, and a level takes the lower of those in each method unless it says otherwise. That second search mostly began by drawing two metals together as the O between them made way. It had no learned potential, hops or settling, so how fast its form arises is unknown, and charge 0 wasn't started from it. A hop moves an O or H by over 1.5 Å to another site, or changes what an H is bonded to. It keeps any trapped electrons at every minimum and saddle on its way, and in r²SCAN has a barrier back of at least 0.15 eV. Its barrier is r²SCAN's highest saddle over the start, with no zero-point energy or correction for images. Where it has several, those within 0.1 eV of that one were tested too, and some lower ones, as where its prefactor is large. Its rate adds the waiting time over any of them that lengthens the wait by a quarter or more in some method. An untested one may still be the slowest. A rate is along that one way, and counts no time in any minimum but the start. A hop's end may fall further. A single hop may be undone, so these aren't the activation energies of diffusion. Climbing-image nudged elastic bands (NEBs) ran towards the likeliest neighbouring minima. A saddle was sought at each hump, and any that converged was relaxed down both sides, until saddles, or NEBs with no hump, joined the two ends, or a few rounds had run. The lowest hops found are given, with each sort of end in turn. Rates are from harmonic transition-state theory with quantum modes and no thermal expansion, times Skodje and Truhlar's tunnelling factor for a parabolic barrier. A prefactor is one saddle's rate divided by exp(−barrier/kT), so it includes the zero-point energy, which the barrier leaves out. Every method's rate has r²SCAN's prefactor, in which any other mode within 15 cm⁻¹ of zero counts as 15. The modes are the whole cell's, at the lower cutoff. Structures and charges are r²SCAN's. In, Ga and Zn count as bonded to O within 2.65, 2.35 and 2.5 Å, and to H within 2.45, 2.2 and 2.25. A bond to O is broken or made if it passes that by 0.15 Å on both sides. Coordinates are in Å from the O, the vacant site, the H or the middle of two H.", "film's_making": "The film is modelled by 7 cubic, periodic and stoichiometric cells of 174 atoms, with no surface and no hydrogen of their own. A learned potential cooled each from a melt, at 10 K/ps from 1,900 to 700 K, at no pressure. 1 more of this film's cells was dropped for beginning to crystallise. r²SCAN relaxed the cells to zero pressure, though a cube keeps a shear stress of about 1 GPa, and aged them: it put a vacancy (neutral, and +2) or a proton at each O, or a hydride beside each metal atom, relaxed, undid that and relaxed again, and kept any form that was over 0.04 eV lower with no O–O or metal–metal bond. A wider search can still find lower ones. A sputtered or ALD film isn't made so, and its structure may differ.", "known_errors": "At 34 sites r²SCAN's search was repeated with twice the effort and another seed. Of their 50 lowest barriers, 37 stayed within 0.05 eV. The rest moved by a median of 24%, and three several-fold, mostly as the defect began in another form. At the full cutoff and with opposite finite differences, 12 hops' r²SCAN prefactors moved by 0.08 of a decade (root mean square; 20%), but the harmonic approximation itself wasn't tested. Converged again in cells eight times as large, in r²SCAN at the lower cutoff, 61 barriers moved by 0.10 eV (root mean square; 12% of their mean), and most where the defect rearranges the film widely. Nine more had saddles whose filled level lay over r²SCAN's conduction edge or within 0.3 eV of it, and at least four of those ionised. Even with their electrons kept at the defect, the nine fell by 25% on average (17% in HSE06 at those structures), and two by over 75%. At the same structures, 31 r²SCAN barriers differed in VASP by 0.05 eV (root mean square; 6%). Against the RPA at the same structures, 36 barriers of defects with H were on average 12% lower in r²SCAN, and 7 to 8% in HSE06 and DD-PBE0, while HISS's scattered by 12%. For 24 of bare vacancies, the root mean square difference was 5% in HSE06 and DD-PBE0, 10% in r²SCAN and 14% in HISS. ", "lab_check": "We found no measurement of single hops in a film, or of H⁻'s, so only H⁺'s long-range diffusion was tested. For H⁺ in crystalline In₂O₃, HSE06's diffusivity at 450 °C was 6 times the measured one, within our bar of 30 times, but its activation energy was 44% (0.21 eV) too high, which misses our bar of 25%. In amorphous InGaZnO₄, HSE06's diffusivity (a geometric mean of eight cells) was off from four measured ones by a factor of 12 (from the logarithms' root mean square), within the bar of 30, being about 12 times too low at 100 °C and 19 times too high at 400. Its activation energy was 54% (0.44 eV) over the slope through those four, which misses the bar of 25%, and the other methods' were 46 to 68% over. The search was widened after the first comparison, in which HSE06 had a factor of 14 and 61%. The four are from one study, by way of a later paper's figure, of films rich in H whose ratio we took to be 1:1:1, and don't lie on one line: deuterium's slope up to 200 °C is 0.89 eV, and H's from 300 °C is 1.29. In crystalline ZnO, where we set no bar as measured slopes disagree, HSE06's diffusivity at 300 °C was about 85 times two measured ones, which traps may lower. Models of films' anneals and transistors' drift that were built on like calculations have missed their tests against measurements.", "cell": {"atoms": "In48 Ga12 Zn12 O102", "side_Å": 13.05, "film's_density_g/cm³": 6.37}, "site": "cell 4, site 168, an O that was chosen at random, apart from its cell's others", "charges": [{"charge": "+1", "start": {"hydrogen_is": "a hydroxyl", "hydrogen": [{"nearest_O_Å": 0.993, "next_O_Å": 1.77, "between_those_O_Å": 2.69, "nearest_O's_metals": "Ga at 2.00 Å (6 O), In at 2.18 Å (6 O), In at 2.51 Å (6 O)", "Bader_charge_e": 0.61}]}, "search": "18 relaxations at neighbouring places, 25 NEBs and 31 saddles", "hops": [{"hop": "the proton moves to another O", "saddles_on_the_way": 1, "H_moves_Å": [1.45], "film's_change": {"furthest_move": "O by 0.33 Å"}, "saddle": {"its_unstable_mode_moves_most": "H", "hydrogen": [{"nearest_O_Å": 1.198, "next_O_Å": 1.28, "between_those_O_Å": 2.45, "nearest_O's_metals": "Zn at 2.13 Å (5 O), In at 2.16 Å (6 O), In at 2.17 Å (6 O)", "Bader_charge_e": 0.6}], "atoms_within_3.5_Å_of_the_moving_H_xyz": "H 0.00 0.00 0.00; O -0.72 0.39 -0.88; O 0.74 -0.06 1.04; In -0.94 1.09 1.76; Ga 1.97 1.37 0.65; In 0.59 -0.22 -2.49; O 1.82 1.29 -1.34; O 1.44 -1.71 -1.35; Zn -0.09 2.40 -1.19; O 0.40 2.60 0.78; O -1.99 -0.72 1.78; In -2.81 0.80 -1.18; In 2.75 -1.83 0.25; In -2.23 -2.43 0.62; O -2.60 1.97 0.83; O -1.27 -2.94 -1.18", "imaginary_wavenumber_cm⁻¹": 999}, "end": {"hydrogen_is": "a hydroxyl", "hydrogen": [{"nearest_O_Å": 0.976, "next_O_Å": 2.23, "between_those_O_Å": 2.97, "nearest_O's_metals": "In at 2.16 Å (6 O), In at 2.23 Å (6 O), Zn at 2.23 Å (5 O)", "Bader_charge_e": 0.6}]}, "end_over_the_start_eV": {"r²SCAN": 0.33, "HSE06": 0.32, "DD-PBE0": 0.32, "HISS": 0.31, "HSE06, relaxed": 0.32}, "barrier_eV": {"r²SCAN": 0.61, "HSE06": 0.6, "DD-PBE0": 0.61, "HISS": 0.66, "HSE06, relaxed": 0.6}, "barrier's_range_across_methods": {"eV": 0.06, "percent_of_their_mean": 10}, "zero-point_change_eV": -0.11, "rates": {"100 °C": {"prefactor_THz": 620.0, "log10_of_the_rate_per_second": {"r²SCAN": 6.6, "HSE06": 6.6, "DD-PBE0": 6.5, "HISS": 5.9, "HSE06, relaxed": 6.7}, "range_in_decades": 0.9, "H's_rate_over_D's": 4.7}, "250 °C": {"prefactor_THz": 180.0, "log10_of_the_rate_per_second": {"r²SCAN": 8.4, "HSE06": 8.4, "DD-PBE0": 8.4, "HISS": 7.9, "HSE06, relaxed": 8.5}, "range_in_decades": 0.6, "H's_rate_over_D's": 2.9}, "400 °C": {"prefactor_THz": 100.0, "log10_of_the_rate_per_second": {"r²SCAN": 9.4, "HSE06": 9.5, "DD-PBE0": 9.4, "HISS": 9.1, "HSE06, relaxed": 9.5}, "range_in_decades": 0.5, "H's_rate_over_D's": 2.3}}}, {"hop": "the proton moves to another O", "saddles_on_the_way": 2, "H_moves_Å": [2.96], "film's_change": {"furthest_move": "O by 0.91 Å", "move_over_0.5_Å": "2 O", "bonds_broken": "1 In–O and 1 Ga–O", "bonds_made": "1 In–O and 2 Zn–O"}, "saddle": {"its_unstable_mode_moves_most": "H", "hydrogen": [{"nearest_O_Å": 1.18, "next_O_Å": 1.28, "between_those_O_Å": 2.42, "nearest_O's_metals": "Ga at 1.95 Å (5 O), In at 2.13 Å (6 O), In at 2.48 Å (6 O)", "Bader_charge_e": 0.6}], "atoms_within_3.5_Å_of_the_moving_H_xyz": "H 0.00 0.00 0.00; O 0.10 0.18 -1.16; O 0.29 -0.15 1.23; In 2.15 -0.41 0.11; In -1.81 1.07 -1.48; In 0.48 2.23 1.35; O -1.83 2.00 0.62; O 2.27 1.73 0.36; Ga 1.09 1.34 -2.38; In -0.75 -1.64 2.51; Zn -1.93 0.94 2.23; O -2.75 -0.77 -1.22; O 1.93 -2.45 -0.47; O 2.57 0.05 -2.01; O -2.68 -0.83 1.75; O -0.39 2.60 -2.21", "imaginary_wavenumber_cm⁻¹": 878}, "end": {"hydrogen_is": "a hydroxyl", "hydrogen": [{"nearest_O_Å": 0.976, "next_O_Å": 1.98, "between_those_O_Å": 2.69, "nearest_O's_metals": "In at 2.20 Å (6 O), In at 2.23 Å (6 O)", "Bader_charge_e": 0.59}]}, "end_over_the_start_eV": {"r²SCAN": 0.38, "HSE06": 0.41, "DD-PBE0": 0.41, "HISS": 0.48}, "barrier_eV": {"r²SCAN": 0.79, "HSE06": 0.85, "DD-PBE0": 0.86, "HISS": 0.99, "HSE06, relaxed": 0.85}, "barrier's_range_across_methods": {"eV": 0.2, "percent_of_their_mean": 24}, "zero-point_change_eV": -0.15, "other_saddles_that_slow_it": [{"over_r²SCAN's_highest_eV": {"r²SCAN": -0.17, "HSE06": -0.23, "DD-PBE0": -0.24, "HISS": -0.36}, "imaginary_wavenumber_cm⁻¹": 149, "zero-point_change_eV": -0.04, "prefactor_THz": {"100 °C": 52.0, "250 °C": 51.0, "400 °C": 51.0}}], "rates": {"100 °C": {"prefactor_THz": 2700.0, "log10_of_the_rate_per_second": {"r²SCAN": 4.7, "HSE06": 3.9, "DD-PBE0": 3.8, "HISS": 2.0, "HSE06, relaxed": 4.0}, "range_in_decades": 2.7, "H's_rate_over_D's": 3.0}, "250 °C": {"prefactor_THz": 960.0, "log10_of_the_rate_per_second": {"r²SCAN": 7.2, "HSE06": 6.7, "DD-PBE0": 6.6, "HISS": 5.4, "HSE06, relaxed": 6.8}, "range_in_decades": 1.8, "H's_rate_over_D's": 2.1}, "400 °C": {"prefactor_THz": 560.0, "log10_of_the_rate_per_second": {"r²SCAN": 8.7, "HSE06": 8.3, "DD-PBE0": 8.2, "HISS": 7.3, "HSE06, relaxed": 8.3}, "range_in_decades": 1.3, "H's_rate_over_D's": 1.7}}, "notes": ["At the end, relaxing in HSE06 led to another structure, with a move of 0.5 Å, so that has no value.", "Its rates, and H's over D's (in r²SCAN), count the other saddle given too, while the barrier and the prefactor beside them are those of r²SCAN's highest alone. A height over it is from single points at both saddles, as the search left them, with spin tested only at a narrow gap. Relaxed HSE06 takes HSE06's."]}, {"hop": "the proton moves to another O", "saddles_on_the_way": 2, "at_the_highest": "H turns on its O", "H_moves_Å": [3.21], "film's_change": {"furthest_move": "O by 0.59 Å", "move_over_0.5_Å": "1 O"}, "saddle": {"its_unstable_mode_moves_most": "H", "hydrogen": [{"nearest_O_Å": 0.982, "next_O_Å": 1.76, "between_those_O_Å": 2.63, "nearest_O's_metals": "In at 2.16 Å (6 O), In at 2.16 Å (5 O)", "Bader_charge_e": 0.58}], "atoms_within_3.5_Å_of_the_moving_H_xyz": "H 0.00 0.00 0.00; O -0.11 -0.91 -0.36; O 0.07 1.71 -0.43; In -1.35 0.27 -1.67; In 1.22 -1.51 1.24; Ga 0.29 1.82 1.60; O -0.72 0.38 2.34; O 1.81 0.46 1.78; O -2.56 0.98 -0.06; In 1.16 2.29 -2.07; O 0.32 0.60 -3.24; Ga -1.28 -3.09 -0.22; Zn -1.84 2.84 -0.32; O 2.45 -2.35 -0.20; O -0.11 -3.27 1.18", "imaginary_wavenumber_cm⁻¹": 365}, "end": {"hydrogen_is": "a hydroxyl", "hydrogen": [{"nearest_O_Å": 0.967, "next_O_Å": 2.17, "between_those_O_Å": 2.61, "nearest_O's_metals": "In at 2.14 Å (6 O), In at 2.18 Å (6 O), Ga at 2.21 Å (5 O)", "Bader_charge_e": 0.56}]}, "end_over_the_start_eV": {"r²SCAN": 0.6, "HSE06": 0.64, "DD-PBE0": 0.64, "HISS": 0.66, "HSE06, relaxed": 0.63}, "barrier_eV": {"r²SCAN": 0.95, "HSE06": 0.98, "DD-PBE0": 0.98, "HISS": 1.01, "HSE06, relaxed": 0.98}, "barrier's_range_across_methods": {"eV": 0.06, "percent_of_their_mean": 6}, "zero-point_change_eV": -0.03, "rates": {"100 °C": {"prefactor_THz": 85.0, "log10_of_the_rate_per_second": {"r²SCAN": 1.1, "HSE06": 0.7, "DD-PBE0": 0.7, "HISS": 0.3, "HSE06, relaxed": 0.8}, "range_in_decades": 0.8, "H's_rate_over_D's": 1.3}, "250 °C": {"prefactor_THz": 84.0, "log10_of_the_rate_per_second": {"r²SCAN": 4.8, "HSE06": 4.5, "DD-PBE0": 4.5, "HISS": 4.2, "HSE06, relaxed": 4.5}, "range_in_decades": 0.6, "H's_rate_over_D's": 1.3}, "400 °C": {"prefactor_THz": 85.0, "log10_of_the_rate_per_second": {"r²SCAN": 6.8, "HSE06": 6.6, "DD-PBE0": 6.6, "HISS": 6.4, "HSE06, relaxed": 6.6}, "range_in_decades": 0.5, "H's_rate_over_D's": 1.3}}}]}, {"charge": "−1", "start": {"hydrogen_is": "H on metal", "hydrogen": [{"nearest_O_Å": 2.563, "its_metals": "In at 1.77 Å (4 O)", "Bader_charge_e": -0.39}]}, "search": "41 relaxations at neighbouring places, 20 NEBs and 23 saddles", "ionising": "It can give electrons to the conduction band, as it becomes a hydroxyl. In r²SCAN the lowest such way found has its top 0.64 eV over the start. That is only an upper bound, and has no rate, since the band lies well over its true edge at this k-point. That way is lower than any hop that was found at this charge, so in r²SCAN it would probably ionise first.", "hops": [{"hop": "H moves among the metals", "saddles_on_the_way": 2, "H_moves_Å": [3.25], "film's_change": {"furthest_move": "O by 1.31 Å", "move_over_0.5_Å": "4 O, 1 Zn and 1 In", "bonds_broken": "4 In–O and 1 Zn–O", "bonds_made": "4 In–O and 1 Zn–O"}, "saddle": {"its_unstable_mode_moves_most": "H", "hydrogen": [{"nearest_O_Å": 2.317, "its_metals": "In at 1.85 Å (4 O), In at 2.16 Å (5 O), Zn at 2.18 Å (4 O)", "Bader_charge_e": -0.42}], "atoms_within_3.5_Å_of_the_moving_H_xyz": "H 0.00 0.00 0.00; In -0.60 1.13 -1.33; In 0.55 -1.12 1.76; Zn 2.16 0.30 0.10; O 1.18 1.07 1.69; O -0.68 -0.78 -2.25; O 2.24 -1.59 0.66; O 2.19 -0.60 -1.97; O -1.22 2.79 -0.23; Ga 0.90 -1.99 -2.19; O 0.02 -3.01 -0.93; O -2.55 -1.73 0.80; In -1.91 -2.36 -1.33; Zn 0.82 3.00 1.30; O -0.91 -0.78 3.20", "imaginary_wavenumber_cm⁻¹": 223}, "end": {"hydrogen_is": "H on metal", "hydrogen": [{"nearest_O_Å": 2.335, "its_metals": "Zn at 1.64 Å (4 O), In at 1.88 Å (4 O)", "Bader_charge_e": -0.43}]}, "end_over_the_start_eV": {"r²SCAN": 0.45, "HSE06": 0.55, "DD-PBE0": 0.57, "HISS": 0.76, "HSE06, relaxed": 0.53}, "barrier_eV": {"r²SCAN": 0.89, "HSE06": 1.01, "DD-PBE0": 1.02, "HISS": 1.24, "HSE06, relaxed": 1.01}, "barrier's_range_across_methods": {"eV": 0.35, "percent_of_their_mean": 34}, "zero-point_change_eV": -0.08, "rates": {"100 °C": {"prefactor_THz": 180.0, "log10_of_the_rate_per_second": {"r²SCAN": 2.2, "HSE06": 0.7, "DD-PBE0": 0.4, "HISS": -2.5, "HSE06, relaxed": 0.6}, "range_in_decades": 4.7, "H's_rate_over_D's": 1.3}, "250 °C": {"prefactor_THz": 120.0, "log10_of_the_rate_per_second": {"r²SCAN": 5.5, "HSE06": 4.4, "DD-PBE0": 4.2, "HISS": 2.2, "HSE06, relaxed": 4.4}, "range_in_decades": 3.4, "H's_rate_over_D's": 1.3}, "400 °C": {"prefactor_THz": 100.0, "log10_of_the_rate_per_second": {"r²SCAN": 7.3, "HSE06": 6.5, "DD-PBE0": 6.4, "HISS": 4.7, "HSE06, relaxed": 6.5}, "range_in_decades": 2.6, "H's_rate_over_D's": 1.2}}}]}], "note_on_the_runs": "A run of rough relaxations has up to four, with the time of all and the steps of the longest.", "run_times": ["rough r²SCAN relaxations of a search, in our DFT code, 16 runs (175 atoms): 170 to 550 s each on 8 vCPUs (AMD EPYC).", "rough r²SCAN bands, with their saddles and descents, in our DFT code, 45 runs (175 atoms): 119 to 2,197 s each on 8 vCPUs (AMD EPYC).", "r²SCAN saddle search and single point, in our DFT code, 5 runs (175 atoms): 291 to 381 s each on 8 vCPUs (AMD EPYC).", "single points in HSE06, DD-PBE0, HISS, with the search for lower states, in our DFT code, 8 runs (175 atoms): 39 to 59 s each on one H200.", "HSE06 saddle search and single point, in our DFT code, 4 runs (175 atoms): 31 to 33 s each on one H200.", "r²SCAN relaxation and single point, in our DFT code, 4 runs (175 atoms): 249 to 342 s each on 8 vCPUs (AMD EPYC).", "HSE06 relaxation and single point, in our DFT code, 4 runs (175 atoms): 28 to 35 s each on one H200.", "the whole cell's rough r²SCAN force constants, by finite differences, in our DFT code, 5 runs (175 atoms): 195 to 289 s each on one H200.", "the whole cell's rough r²SCAN force constants, by finite differences, in our DFT code, 2 runs (175 atoms): 217 to 222 s each on one H100.", "single points in r²SCAN, HSE06, DD-PBE0, HISS, with the search for lower states, in our DFT code, 2 runs (175 atoms): 55 s each on one H100."]}